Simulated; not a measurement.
{"series": "A metal's adatom takes a ligand from the terrace and desorbs (the metal and its face: W on W(110); the element that it takes: Cl; its other ligands, which are O atoms: 0; the atoms of that element on the cell's terrace: 6)", "what_changes": "the atoms of that element that it already has", "about": "These values are gathered from the members' own records, and the series may have further members that aren't given here. A pair of members is compared in the methods that have both. The methods disagree on it if two put it in opposite orders, each by more than any stated margin, and it's otherwise too close to tell if one is within that margin. Signs are counted likewise. A percentage is null where the mean size is within the margin. Agreement between methods doesn't show that they're right.", "quantities": [{"quantity": "the barrier to the ligand's uptake, from the lowest earlier minimum, in eV", "methods_and_checks": ["Plane-wave PAW DFT on slabs in the DFT code, with no zero-point terms. A learned potential proposed the structures, r²SCAN+rVV10 converged them, and any other method is a single point on those. This sort of step hasn't been checked against measurements. In a related check of 14 measured bonds of H, O, Cl and I atoms to metals, r²SCAN+rVV10 overbound by a mean 12% (28% in the four with a halogen), where RPBE erred by 5%. RPBE has no dispersion term, so can put a state that dispersion binds, as it does a large adsorbed molecule, far too high. The methods' agreement is therefore also counted without it. Each member's path starts from just one arrangement. So a difference of several tenths of an eV, or as much as a barrier itself, may only reflect the side from which the ligand comes, or a missed path."], "agreement": {"margin": 0.03, "all methods but RPBE": {"on_each_pair's_order": {"agree": 3, "disagree": 0}}, "all methods": {"on_each_pair's_order": {"agree": 3, "disagree": 0}}, "rev-vdW-DF2 against r²SCAN+rVV10": {"on_each_pair's_order": {"agree": 3, "disagree": 0}, "mean_difference": -0.0333, "mean_absolute_difference_as_percent_of_the_mean_size": 14.0}, "RPBE against r²SCAN+rVV10": {"on_each_pair's_order": {"agree": 3, "disagree": 0}, "mean_difference": 0.06, "mean_absolute_difference_as_percent_of_the_mean_size": 11.4}}}, {"quantity": "the reaction energy of the ligand's uptake, to the lowest adsorbed product found, in eV"}, {"quantity": "the desorption energy of the lowest adsorbed product found, in eV"}, {"quantity": "the reaction energy, to the product in the gas, in eV", "methods_and_checks": ["Plane-wave PAW DFT on slabs in the DFT code, with no zero-point terms. A learned potential proposed the structures, r²SCAN+rVV10 converged them, and any other method is a single point on those. This sort of step hasn't been checked against measurements. In a related check of 14 measured bonds of H, O, Cl and I atoms to metals, r²SCAN+rVV10 overbound by a mean 12% (28% in the four with a halogen), where RPBE erred by 5%. RPBE has no dispersion term, so can put a state that dispersion binds, as it does a large adsorbed molecule, far too high. The methods' agreement is therefore also counted without it."], "agreement": {"margin": 0.03, "all methods but RPBE": {"on_each_pair's_order": {"agree": 3, "disagree": 0}}, "all methods": {"on_each_pair's_order": {"agree": 1, "disagree": 2}}, "rev-vdW-DF2 against r²SCAN+rVV10": {"on_each_pair's_order": {"agree": 3, "disagree": 0}, "mean_difference": -0.463, "mean_absolute_difference_as_percent_of_the_mean_size": 7.9}, "RPBE against r²SCAN+rVV10": {"on_each_pair's_order": {"agree": 1, "disagree": 2}, "mean_difference": -3.04, "mean_absolute_difference_as_percent_of_the_mean_size": 51.7}}}]}